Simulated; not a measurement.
{"formula": "C2H3BF4LiN", "space_group": "P2_1/c", "property": "phonon spectrum", "method": {"name": "harmonic phonons by finite displacements in r²SCAN+rVV10", "program": "The DFT code for the forces and phonopy 4.13 for the interpolation, with our own scripts for the force constants and sums", "known_error": "In our tests of r²SCAN on insulators without moments, the highest optical frequency at Γ, without any longitudinal shift, was typically 1.3% from the measured one (91 crystals) and the entropy at 298 K 1.2% (62), with nine in ten within about 6 and 4%, but one soft polar mode was 30% too low."}, "notes": ["The force constants are from frozen waves at 8 distinct wavevectors, on a superlattice that is at least 15 Å across.", "The LO–TO splitting is from Born charges and ε∞ found by perturbation theory with r²SCAN.", "The sums over the modes are given whether or not the crystal survives to each temperature, and leave out anharmonicity and thermal expansion.", "An instability between the calculated wavevectors could be missed, as could a weak one to a uniform strain.", "The Debye temperature is that of a Debye spectrum with the same mean frequency, and can lie far from the usual one, which rests on the sound waves.", "The dispersion's lines are in the reciprocal axes of the conventional cell, and run from Γ up to the wave that doubles the primitive cell. A point with * is interpolated, which is least sure for the lowest branches, and can make a real mode imaginary. At ζ = 0 the longitudinal modes have their shift for that direction. Only the lowest and the highest modes are listed, and … stands for the rest.", "Wavevectors q are in the reciprocal axes of the conventional cell.", "The remaining notes are on the crystal's structure and ground state.", "The gap in r²SCAN+rVV10 is typically 20 to 30% too narrow, by our tests."], "values": {"has_imaginary_modes": false, "highest_frequency_cm-1": 3148, "optical_frequencies_at_gamma_cm-1": [39, 43, 52, 55, 56, 57, 58, 61, 67, 74, 74, 75, 78, 80, 85, 90, 93, 93, 93, 95, 103, 104, 106, 118, 118, 119, 120, 120, 123, 130, 135, 135, 136, 138, 140, 146, 146, 159, 164, 177, 178, 180, 180, 181, 185, 327, 330, 337, 341, 345, 346, 361, 367, 370, 391, 391, 396, 407, 409, 409, 411, 413, 414, 415, 418, 424, 437, 442, 460, 461, 463, 468, 475, 516, 519, 525, 532, 535, 538, 541, 542, 550, 562, 562, 569, 779, 779, 780, 781, 963, 964, 965, 965, 1006, 1010, 1017, 1022, 1026, 1036, 1036, 1040, 1041, 1043, 1043, 1044, 1044, 1047, 1065, 1071, 1134, 1141, 1159, 1164, 1378, 1379, 1380, 1384, 1430, 1432, 1433, 1434, 1440, 1441, 1452, 1453, 2340, 2341, 2343, 2343, 3057, 3057, 3057, 3058, 3137, 3138, 3139, 3139, 3146, 3146, 3148, 3148], "frequencies_at_zone_boundary_cm-1": {"q = (0, 0, 1/2)": [33, 33, 40, 40, 50, 50, 55, 55, 57, 57, 63, 63, 73, 73, 76, 76, 82, 82, 87, 87, 98, 98, 103, 103, 108, 108, 114, 114, 117, 117, 122, 122, 132, 132, 133, 133, 142, 142, 146, 146, 158, 158, 173, 173, 179, 179, 190, 190, 327, 327, 341, 341, 344, 344, 367, 367, 382, 382, 392, 392, 407, 407, 411, 411, 414, 414, 416, 416, 439, 439, 454, 454, 461, 461, 482, 482, 517, 517, 530, 530, 534, 534, 541, 541, 557, 557, 567, 567, 780, 780, 780, 780, 964, 964, 964, 964, 1007, 1007, 1023, 1023, 1035, 1035, 1038, 1038, 1038, 1038, 1047, 1047, 1054, 1054, 1073, 1073, 1151, 1151, 1161, 1161, 1379, 1379, 1381, 1381, 1432, 1432, 1436, 1436, 1441, 1441, 1448, 1448, 2341, 2341, 2343, 2343, 3057, 3057, 3058, 3058, 3138, 3138, 3138, 3138, 3147, 3147, 3147, 3147], "q = (0, 1/2, 0)": [34, 34, 41, 41, 46, 46, 54, 54, 58, 58, 64, 64, 73, 73, 77, 77, 80, 80, 83, 83, 95, 95, 100, 100, 109, 109, 110, 110, 116, 116, 126, 126, 129, 129, 138, 138, 143, 143, 154, 154, 167, 167, 169, 169, 179, 179, 184, 184, 328, 328, 339, 339, 347, 347, 367, 367, 384, 384, 395, 395, 407, 407, 410, 410, 415, 415, 418, 418, 430, 430, 452, 452, 467, 467, 473, 473, 517, 517, 532, 532, 536, 536, 541, 541, 556, 556, 566, 566, 779, 779, 781, 781, 964, 964, 965, 965, 1010, 1010, 1026, 1026, 1035, 1035, 1040, 1040, 1042, 1042, 1044, 1044, 1057, 1057, 1075, 1075, 1139, 1139, 1161, 1161, 1378, 1378, 1382, 1382, 1432, 1432, 1436, 1436, 1437, 1437, 1452, 1452, 2340, 2340, 2345, 2345, 3057, 3057, 3057, 3057, 3137, 3137, 3139, 3139, 3146, 3146, 3148, 3148], "q = (1/2, 1/2, 0)": [34, 34, 44, 44, 51, 51, 53, 53, 60, 60, 65, 65, 71, 71, 78, 78, 78, 78, 85, 85, 92, 92, 97, 97, 104, 104, 109, 109, 118, 118, 120, 120, 134, 134, 139, 139, 145, 145, 153, 153, 164, 164, 168, 168, 178, 178, 187, 187, 329, 329, 339, 339, 347, 347, 366, 366, 380, 380, 397, 397, 407, 407, 409, 409, 416, 416, 418, 418, 428, 428, 449, 449, 468, 468, 475, 475, 517, 517, 532, 532, 538, 538, 542, 542, 556, 556, 566, 566, 779, 779, 781, 781, 964, 964, 965, 965, 1011, 1011, 1022, 1022, 1031, 1031, 1036, 1036, 1039, 1039, 1044, 1044, 1057, 1057, 1067, 1067, 1146, 1146, 1174, 1174, 1379, 1379, 1383, 1383, 1432, 1432, 1436, 1436, 1437, 1437, 1453, 1453, 2340, 2340, 2345, 2345, 3057, 3057, 3057, 3057, 3137, 3137, 3139, 3139, 3146, 3146, 3148, 3148], "q = (1/2, 1/2, 1/2)": [35, 35, 41, 41, 50, 50, 57, 57, 61, 61, 67, 67, 70, 70, 73, 73, 83, 83, 84, 84, 95, 95, 100, 100, 105, 105, 110, 110, 118, 118, 118, 118, 132, 132, 141, 141, 145, 145, 147, 147, 164, 164, 174, 174, 179, 179, 182, 182, 327, 327, 342, 342, 343, 343, 367, 367, 382, 382, 390, 390, 407, 407, 412, 412, 413, 413, 416, 416, 444, 444, 447, 447, 466, 466, 477, 477, 517, 517, 530, 530, 538, 538, 540, 540, 560, 560, 563, 563, 780, 780, 780, 780, 964, 964, 965, 965, 1015, 1015, 1020, 1020, 1024, 1024, 1035, 1035, 1043, 1043, 1043, 1043, 1048, 1048, 1086, 1086, 1138, 1138, 1174, 1174, 1380, 1380, 1382, 1382, 1434, 1434, 1435, 1435, 1443, 1443, 1444, 1444, 2340, 2340, 2344, 2344, 3057, 3057, 3057, 3057, 3138, 3138, 3138, 3138, 3147, 3147, 3147, 3147], "q = (1/2, 0, 0)": [36, 39, 41, 42, 47, 49, 51, 52, 59, 62, 62, 65, 68, 72, 74, 80, 81, 82, 83, 87, 88, 95, 98, 100, 101, 105, 113, 115, 116, 124, 126, 129, 133, 133, 135, 137, 138, 143, 146, 146, 152, 166, 171, 177, 181, 182, 186, 192, 326, 330, 337, 341, 345, 346, 360, 367, 372, 390, 395, 397, 407, 408, 410, 413, 415, 415, 416, 418, 423, 439, 442, 457, 461, 464, 475, 481, 516, 520, 526, 533, 538, 539, 541, 542, 551, 561, 562, 573, 779, 780, 780, 781, 964, 964, 965, 965, 1007, 1013, 1018, 1019, 1026, 1034, 1035, 1039, 1040, 1042, 1045, 1045, 1048, 1052, 1065, 1073, 1140, 1161, 1166, 1182, 1378, 1379, 1380, 1384, 1430, 1432, 1434, 1434, 1439, 1440, 1453, 1453, 2339, 2342, 2343, 2344, 3057, 3057, 3057, 3058, 3137, 3138, 3139, 3140, 3146, 3146, 3148, 3148], "q = (0, 1/2, 1/2)": [37, 37, 40, 40, 48, 48, 53, 53, 61, 61, 63, 63, 71, 71, 79, 79, 86, 86, 87, 87, 93, 93, 103, 103, 103, 103, 112, 112, 120, 120, 121, 121, 130, 130, 136, 136, 145, 145, 147, 147, 164, 164, 168, 168, 177, 177, 188, 188, 327, 327, 342, 342, 343, 343, 368, 368, 384, 384, 389, 389, 409, 409, 410, 410, 414, 414, 415, 415, 447, 447, 448, 448, 469, 469, 474, 474, 517, 517, 531, 531, 537, 537, 538, 538, 559, 559, 563, 563, 780, 780, 780, 780, 964, 964, 965, 965, 1014, 1014, 1015, 1015, 1034, 1034, 1039, 1039, 1040, 1040, 1047, 1047, 1047, 1047, 1086, 1086, 1148, 1148, 1159, 1159, 1379, 1379, 1381, 1381, 1434, 1434, 1435, 1435, 1444, 1444, 1444, 1444, 2341, 2341, 2344, 2344, 3057, 3057, 3057, 3057, 3138, 3138, 3138, 3138, 3147, 3147, 3147, 3147], "q = (1/2, 0, 1/2)": [39, 39, 44, 44, 50, 50, 52, 52, 58, 58, 64, 64, 72, 72, 78, 78, 81, 81, 87, 87, 95, 95, 101, 101, 106, 106, 108, 108, 118, 118, 124, 124, 131, 131, 138, 138, 142, 142, 145, 145, 162, 162, 176, 176, 180, 180, 185, 185, 326, 326, 340, 340, 344, 344, 367, 367, 381, 381, 392, 392, 407, 407, 410, 410, 415, 415, 417, 417, 437, 437, 455, 455, 461, 461, 483, 483, 517, 517, 530, 530, 535, 535, 540, 540, 556, 556, 567, 567, 780, 780, 780, 780, 964, 964, 965, 965, 1008, 1008, 1022, 1022, 1030, 1030, 1036, 1036, 1043, 1043, 1043, 1043, 1054, 1054, 1077, 1077, 1138, 1138, 1175, 1175, 1379, 1379, 1382, 1382, 1432, 1432, 1437, 1437, 1441, 1441, 1446, 1446, 2340, 2340, 2344, 2344, 3057, 3057, 3058, 3058, 3138, 3138, 3138, 3138, 3147, 3147, 3147, 3147]}, "dispersion_cm-1": {"(ζ, 0, 0)": {"ζ = 0": [0, 0, 0, 39, 43, 52, 56, 57, 57, 58, 61, 67, 74, 74, 75, 78, 80, 85, "…", 3139, 3146, 3146, 3148, 3148], "ζ = 1/4*": [22, 23, 36, 40, 43, 52, 53, 55, 56, 59, 64, 68, 69, 71, 74, "…", 3139, 3146, 3146, 3148, 3148], "ζ = 1/2": [36, 39, 41, 42, 47, 49, 51, 52, 59, 62, 62, 65, 68, 72, 74, "…", 3139, 3139, 3146, 3146, 3148, 3148]}, "(0, ζ, 0)": {"ζ = 0": [0, 0, 0, 39, 43, 54, 55, 56, 57, 58, 61, 67, 74, 74, 75, 78, 80, 85, "…", 3140, 3146, 3146, 3148, 3148], "ζ = 1/4*": [17, 26, 31, 39, 44, 51, 52, 54, 55, 58, 66, 69, 69, 74, 74, "…", 3139, 3140, 3146, 3146, 3148, 3148], "ζ = 1/2": [33, 33, 41, 41, 46, 46, 54, 54, 58, 58, 64, 64, 73, 73, 77, 77, 80, 80, 83, 83, 95, 95, 100, 100, 109, 109, 110, 110, 116, 116, "…", 3057, 3057, 3137, 3137, 3139, 3139, 3146, 3146, 3148, 3148]}, "(0, 0, ζ)": {"ζ = 0": [0, 0, 0, 39, 43, 52, 55, 56, 57, 58, 61, 67, 74, 74, 75, 78, 80, 85, "…", 3139, 3146, 3146, 3148, 3148], "ζ = 1/4*": [20, 23, 31, 42, 43, 52, 53, 55, 58, 58, 65, 67, 71, 74, 75, "…", 3139, 3146, 3147, 3147, 3148], "ζ = 1/2": [33, 33, 41, 41, 50, 50, 55, 55, 57, 57, 63, 63, 73, 73, 76, 76, 82, 82, 87, 87, 98, 98, 103, 103, 108, 108, 114, 114, 117, 117, "…", 3058, 3058, 3138, 3138, 3138, 3138, 3147, 3147, 3147, 3147]}}, "density_of_states": {"bin_width_cm-1": 200, "percent_of_modes": [33, 8, 19, 3, 3, 14, 3, 6, 0, 0, 0, 3, 0, 0, 0, 8]}, "mean_frequency_cm-1": 797, "mean_frequency_by_element_cm-1": {"Li": 414, "B": 908, "C": 750, "N": 536, "H": 1608, "F": 346}, "debye_temperature_of_the_mean_frequency_K": 1530, "widest_gap_cm-1": 884, "branch_groups": [{"branches": 48, "range_cm-1": [0, 194], "kinetic_energy_percent": {"F": 46, "C": 21, "N": 15, "H": 13}}, {"branches": 2, "range_cm-1": [326, 330], "kinetic_energy_percent": {"F": 60, "Li": 39}}, {"branches": 4, "range_cm-1": [337, 348], "kinetic_energy_percent": {"F": 92}}, {"branches": 22, "range_cm-1": [360, 494], "kinetic_energy_percent": {"Li": 37, "F": 24, "C": 21}}, {"branches": 8, "range_cm-1": [516, 543], "kinetic_energy_percent": {"F": 81, "Li": 12}}, {"branches": 4, "range_cm-1": [550, 575], "kinetic_energy_percent": {"F": 78, "Li": 17}}, {"branches": 4, "range_cm-1": [779, 781], "kinetic_energy_percent": {"F": 98}}, {"branches": 4, "range_cm-1": [963, 965], "kinetic_energy_percent": {"C": 55, "N": 28, "H": 15}}, {"branches": 16, "range_cm-1": [1006, 1093], "kinetic_energy_percent": {"B": 40, "H": 32, "C": 18}}, {"branches": 4, "range_cm-1": [1134, 1190], "kinetic_energy_percent": {"B": 77, "F": 22}}, {"branches": 4, "range_cm-1": [1378, 1384], "kinetic_energy_percent": {"H": 80, "C": 20}}, {"branches": 8, "range_cm-1": [1430, 1455], "kinetic_energy_percent": {"H": 97}}, {"branches": 4, "range_cm-1": [2339, 2346], "kinetic_energy_percent": {"C": 61, "N": 39}}, {"branches": 4, "range_cm-1": [3057, 3058], "kinetic_energy_percent": {"H": 97}}, {"branches": 4, "range_cm-1": [3137, 3140], "kinetic_energy_percent": {"H": 91}}, {"branches": 4, "range_cm-1": [3146, 3148], "kinetic_energy_percent": {"H": 91}}], "zero_point_energy_meV_per_atom": 148.3, "vibrational_free_energy_meV_per_atom": {"50 K": 148, "100 K": 145, "200 K": 135, "298 K": 119, "600 K": 43, "1000 K": -102}, "vibrational_entropy_J_per_K_mol_atoms": {"50 K": 2.7, "100 K": 6.7, "200 K": 13.1, "298 K": 18.1, "600 K": 29.5, "1000 K": 39.8}, "isochoric_heat_capacity_J_per_K_mol_atoms": {"50 K": 4.3, "100 K": 7.4, "200 K": 11.3, "298 K": 13.9, "600 K": 18.6, "1000 K": 21.3}, "isochoric_specific_heat_at_298_K_J_per_g_K": 1.24, "mean_on_site_force_constant_N_per_m": {"Li": 77, "B": 604, "C": 879, "N": 693, "H": 226, "F": 226}, "rms_displacement_along_one_axis_at_298_K_Å": {"Li": 0.18, "B": 0.171, "C": 0.186, "N": 0.205, "H": 0.315, "F": 0.216}, "rms_displacement_along_one_axis_at_0_K_Å": {"Li": 0.091, "B": 0.067, "C": 0.083, "N": 0.09, "H": 0.179, "F": 0.082}, "rms_displacement_by_axis_at_298_K_Å": {"Li": {"a": 0.18, "b": 0.183, "c": 0.173}, "B": {"a": 0.17, "b": 0.177, "c": 0.165}, "C": {"a": 0.184, "b": 0.191, "c": 0.182}, "N": {"a": 0.214, "b": 0.208, "c": 0.187}, "H": {"a": 0.316, "b": 0.302, "c": 0.32}, "F": {"a": 0.21, "b": 0.226, "c": 0.212}}}, "structure": {"cell": {"a": 7.588, "b": 8.522, "c": 8.064, "beta": 97.06}, "sites": [["Li", "4e", 0.0885, 0.1116, 0.2662], ["B", "4e", 0.2011, 0.0812, 0.6426], ["C", "4e", 0.2857, 0.6139, 0.5453], ["C", "4e", 0.3851, 0.7255, 0.4606], ["N", "4e", 0.2071, 0.5246, 0.6143], ["H", "4e", 0.2946, 0.7011, 0.8788], ["H", "4e", 0.4738, 0.6631, 0.3867], ["H", "4e", 0.4648, 0.7012, 0.0518], ["F", "4e", 0.067, 0.1885, 0.6739], ["F", "4e", 0.1385, 0.5712, 0.1724], ["F", "4e", 0.2283, 0.0928, 0.4735], ["F", "4e", 0.3562, 0.1111, 0.7444]], "relaxed_in": "r²SCAN+rVV10", "starting_structure": "a measured one from the Crystallography Open Database"}, "ground_state": {"method": "r²SCAN+rVV10", "program": "dft", "energy_above_hull_meV_per_atom": 178, "magnetic_order": "none"}, "notes_on_the_results": {"notes": ["The optical frequencies at Γ are without the shift of the longitudinal modes, which takes none above the highest.", "The zone's boundary is listed only where a wave doubles the cell. The softest mode there has 74% of its kinetic energy on F. F moves furthest.", "The remaining notes are on the crystal's structure and ground state.", "Its volume ends 9% smaller than in the measured structure from which it began. The calculation leaves out thermal and zero-point expansion."]}, "run_times": {"this_property": ["r²SCAN+rVV10 single point, 328 runs: from 7 s (48 atoms, 32 k-points) to 55 s (96 atoms, 16 k-points) on 16 vCPUs, summing to 1.9 h.", "r²SCAN DFPT permittivity and Born charges with their ground state (48 atoms, 3×3×3 k-mesh, further k-points of its own for the field's response): 19 s on 16 vCPUs (Intel Xeon).", "phonopy, phonon spectrum and thermal properties from given force constants (48 atoms): 14 s on 4 vCPUs (AMD EPYC).", "phonopy, phonon density of states from given force constants (48 atoms): 7 s on 4 vCPUs (AMD EPYC).", "phonopy, phonon dispersion from given force constants (48 atoms): 3 s on 4 vCPUs (AMD EPYC).", "Together these used 30 vCPU-hours."]}}